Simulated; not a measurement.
{"formula": "PtVO4", "space_group": "I4_1md", "property": "lattice thermal conductivity", "of": {"temperature_K": 600}, "method": {"name": "the phonons' Boltzmann equation with three-phonon, four-phonon and isotope scattering but none by spins, and wave-like tunnelling between branches, on forces from r²SCAN", "program": "The DFT code, phono3py 4.13 and FourPhonon 1.3, with our own scripts for the force constants", "known_error": "In our test of r²SCAN near 300 K on 44 crystals that are bonded in three dimensions, it lay typically 13% above single crystals' measured values and 50% above polycrystals', and one in ten was off by a factor of 2. None of those was a metal or a magnet, or held hydrogen."}, "notes": ["The crystal is taken as perfectly ordered, and any mixing of its elements on one kind of site, as in a solid solution, would usually lower the conductivity, and greatly if their masses differ widely.", "The conductivity is a mean over directions, for the perfect lattice as it is at 0 K, whether or not that survives to this temperature.", "The force constants were fitted to the forces in 58 randomly displaced supercells, with Born charges found by perturbation theory with PBEsol+U, on the crystal as relaxed in that, with a U of 2.4 eV on V.", "The strongest bonds set the cubic forces' share, which says little of a loosely held atom.", "The carriers' medians are weighted by the heat that each mode carries, and that of the free path needn't be the product of the other two. These medians follow whichever modes still carry the heat, so more scattering can raise them.", "Branches are counted from the lowest at each wavevector.", "The phonons' mesh has 686 wavevectors, and a listed mode's share of the heat is that of all its equivalent wavevectors together. The modes nearest Γ also stand for the longer waves that the mesh misses, so their shares, and those of the lowest frequencies, depend on the mesh.", "Tunnelling between branches is in the conductivity, and is left out of the shares of the heat and of the medians.", "An element's sites are numbered in the order in which the structure lists them.", "The heat capacity and the diffusivity too are the vibrations' alone.", "Wavevectors q are in the reciprocal axes of the conventional cell.", "The values leave out spin–orbit coupling.", "The remaining notes are on the crystal's structure and ground state.", "r²SCAN can choose the wrong magnetic order, or give one to a crystal that really has none."], "caution": "The crystal's structure or ground state is in some doubt; see the notes after the results.", "values": {"conductivity_W_per_m_K": 9.9, "conductivity_by_axis_W_per_m_K": {"a": 8.5, "b": 8.5, "c": 13}, "isotopically_pure_conductivity_W_per_m_K": 9.9, "conductivity_in_100_nm_grains_W_per_m_K": 6.5, "conductivity_by_axis_within_one_100_nm_grain_W_per_m_K": {"a": 5.8, "b": 5.8, "c": 7.9}, "frequency_below_which_heat_is_carried_in_100_nm_grains_cm-1": {"50%": 100, "90%": 222}, "percent_of_heat_by_the_lowest_three_branches_in_100_nm_grains": 77, "lattice_thermal_diffusivity_mm2_per_s": 2.7, "isochoric_heat_capacity_MJ_per_m3_K": 3.64, "heat_carriers": {"median_free_path_nm": 32, "median_speed_km_per_s": 3.6, "median_lifetime_ps": 7.2, "percent_of_heat_capacity_that_carries_half_the_heat": 0.8}, "frequency_below_which_heat_is_carried_cm-1": {"50%": 79, "90%": 178}, "percent_of_heat_by_frequency_cm-1": {"0 to 50": 27, "50 to 100": 38, "100 to 150": 21, "150 to 200": 6, "200 to 250": 3, "250 to 300": 2, "over 300": 3}, "percent_of_heat_by_branch": {"1": 39, "2": 25, "3": 21, "4": 3, "5": 2, "6": 2, "7 to 36": 8}, "modes_that_carry_the_most_heat": [{"branch": 2, "at": "q = (1/7, 0, 0)", "equivalent_wavevectors": 4, "frequency_cm-1": 28, "speed_km_per_s": 3.7, "lifetime_ps": 98, "percent_of_heat": 5.2}, {"branch": 1, "at": "q = (1/7, 0, 1/7)", "equivalent_wavevectors": 8, "frequency_cm-1": 34, "speed_km_per_s": 3.6, "lifetime_ps": 57, "percent_of_heat": 5.0}, {"branch": 3, "at": "q = (0, 0, 1/7)", "equivalent_wavevectors": 2, "frequency_cm-1": 61, "speed_km_per_s": 7.6, "lifetime_ps": 34, "percent_of_heat": 4.0}, {"branch": 1, "at": "q = (1/7, 0, 0)", "equivalent_wavevectors": 4, "frequency_cm-1": 16, "speed_km_per_s": 2.1, "lifetime_ps": 230, "percent_of_heat": 4.0}, {"branch": 3, "at": "q = (1/7, 0, 1/7)", "equivalent_wavevectors": 8, "frequency_cm-1": 79, "speed_km_per_s": 7.0, "lifetime_ps": 8.7, "percent_of_heat": 2.9}, {"branch": 3, "at": "q = (1/7, 1/7, 1/7)", "equivalent_wavevectors": 8, "frequency_cm-1": 89, "speed_km_per_s": 6.6, "lifetime_ps": 9.4, "percent_of_heat": 2.4}, {"branch": 2, "at": "q = (0, 0, 1/7)", "equivalent_wavevectors": 2, "frequency_cm-1": 30, "speed_km_per_s": 3.9, "lifetime_ps": 82, "percent_of_heat": 2.4}, {"branch": 1, "at": "q = (0, 0, 1/7)", "equivalent_wavevectors": 2, "frequency_cm-1": 30, "speed_km_per_s": 3.9, "lifetime_ps": 82, "percent_of_heat": 2.4}], "heat_capacity_weighted_anharmonic_linewidth_percent_of_frequency": 2.5, "cubic_forces_at_classical_thermal_displacements_percent_of_harmonic": 17, "four_phonon_percent_of_heat_carrying_phonons_scattering": 8, "tunnelling_percent_of_conductivity": 6}, "structure": {"cell": {"a": 6.37, "c": 6.118}, "sites": [["Pt", "4a", 0, 0, 0], ["V", "4a", 0, 0, 0.4966], ["O", "8b", 0, 0.3026, 0.5043], ["O", "8b", 0, 0.3102, 0.9894]], "relaxed_in": "r²SCAN", "starting_structure": "a calculated one from the Open Quantum Materials Database"}, "ground_state": {"method": "r²SCAN", "program": "dft", "energy_above_hull_meV_per_atom": 37, "magnetic_order": "antiferromagnetic"}, "notes_on_the_results": {"notes": ["The forces are those of the antiferromagnetic state that was calculated, at 0 K. Its spins then have less symmetry than the crystal, so the fit averages the force constants over their domains, and misses the harmonic forces by 1.6%. Heat that the spins carry is left out, and so is their scattering of phonons. That scattering would lower the lattice's part, above all where the spins are disordered. In our test at 300 K, MnF₂, MnO and MnTe, and NiO and Fe₂O₃ with a U, came out at 0.7 to 1.4 times their measured conductivities, but Cr₂O₃ at 3.4 times.", "The conductivity would be 9% higher without four-phonon scattering, and 1% higher in the relaxation-time approximation.", "Our own correction for the longest sound waves, which phono3py's mesh samples poorly, gives 14% of the conductivity.", "The grains' walls are taken to scatter every phonon. The conductivity in grains includes 0.64 W/(m K) of tunnelling, which was calculated again with the walls' scattering added to the modes' widths. The values by axis within one grain include tunnelling.", "Tunnelling isn't calculated again for the mean values without four-phonon scattering and with one isotope of each element, but is held at 0.64 W/(m K).", "By the fitted force constants, the lowest optical mode at Γ is 142 cm⁻¹, moving the atoms mostly perpendicular to c, with 100% of its kinetic energy on O (57% on O1 and 43% on O2); and the lowest mode of the waves that double the cell, at the zone-boundary point q = (0, 0, 1), is 96 cm⁻¹, moving the atoms mostly perpendicular to c, with 60% of its kinetic energy on Pt, 29% on V and 11% on O. A mode can be low because its atoms are heavy, so these shares needn't show which atom is held most loosely.", "A separate calculation of its harmonic spectrum, by frozen waves, found no imaginary mode at its own wavevectors.", "The remaining notes are on the crystal's structure and ground state.", "Without a U, the gap in r²SCAN of a compound with moments on an open d shell can be several times too narrow."]}, "run_times": {"this_property": ["Drawing of randomly displaced supercells: 3 s on 4 vCPUs (Intel Xeon).", "r²SCAN single point, 62 runs (spin-polarised): from 24 s (72 atoms, 2×2×2 k-mesh) to 3.2 min (120 atoms, 18 k-points) on 16 vCPUs (AMD EPYC), summing to 58 min.", "PBEsol+U single point, 4 runs (24 atoms, spin-polarised): from 15 s (30 k-points, light settings) to 20 s (48 k-points) on 4 vCPUs (AMD EPYC), summing to 69 s.", "PBEsol+U single point, 2 runs (24 atoms, spin-polarised): 26 s (144 k-points) and 33 s (240 k-points) on 16 vCPUs (AMD EPYC).", "PBEsol+U search for the lowest filling of the orbitals, 2 runs (24 atoms, 16 k-points, spin-polarised, light settings): 16 to 26 s each on 4 vCPUs (AMD EPYC).", "PBEsol+U relaxation (24 atoms, 96 k-points, spin-polarised, 6 steps): 29 s on 16 vCPUs (AMD EPYC).", "PBEsol+U single point with band energies, 3 runs (24 atoms, 144 k-points, spin-polarised): from 26 s (bands at 15 k-points) to 58 s (bands at 146 k-points) on 16 vCPUs (AMD EPYC), summing to 1.9 min.", "PBEsol+U DFPT permittivity and Born charges with their ground state (24 atoms, 96 k-points, further k-points of its own for the field's response, spin-polarised): 2.6 min on 16 vCPUs (AMD EPYC).", "phono3py and FourPhonon, phonon Boltzmann transport with three-phonon scattering and randomly sampled four-phonon processes, after a fit of force constants to given forces (12 atoms, 686 three-phonon q-points): 4.7 min on 16 vCPUs (Intel Xeon).", "Together these used 18 vCPU-hours."]}}